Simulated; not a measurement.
{"formula": "Ca4GeP4", "space_group": "P4_2/nmc", "property": "point defect", "of": {"defect": "Sb on Ge's site"}, "method": {"name": "HSE06 supercell at one k-point, with the atoms held where r²SCAN left them after a search in PBEsol, and corrected for its size", "program": "VASP 6.6.1, with our DFT code for the band gap and the permittivities, and pydefect 0.10.1 for the correction"}, "notes": ["Only the nearest neighbours are listed, so longer bonds may be left out."], "caution": "Some of these results are doubtful; see the notes after them.", "structure": {"origin_choice": 2, "cell": {"a": 8.295, "c": 6.191}, "sites": [["Ca", "8g", 0.25, 0.0184, 0.5696], ["Ge", "2a", 0.75, 0.25, 0.75], ["P", "8g", 0.25, 0.517, 0.0369]], "relaxed_in": "r²SCAN", "starting_structure": "a calculated one from the Alexandria database"}, "values": {"host_band_gap_eV": 0.81, "stable_charges": [1, 0], "further_charges_may_be_stable": true, "transition_levels": [{"charges": "+1/0", "above_valence_band_eV": null, "below_conduction_band_eV": null}]}, "ground_state": {"method": "r²SCAN", "program": "our DFT code", "energy_above_hull_meV_per_atom": 26, "magnetic_order": "none"}, "notes_on_the_results": {"notes": ["Charges from +1 to −1 were calculated, in a supercell of 54 atoms whose images lie 10.4 Å apart. There, at one mean-value k-point, away from Γ, VASP relaxed ten defect structures with PBEsol, and then, with r²SCAN, the best at each charge that the defect held. A relaxation stops, often at its first step in the second functional, once it is predicted to gain under 4 meV more in the first or 8 meV in the second, and that gain is counted. One that runs out of steps may have up to 50 meV left. The size correction (after Kumagai and Oba) uses a static permittivity of 15.6 to 17.4 by axis, from our DFT code's perturbation theory with r²SCAN. That functional gives this crystal a direct gap of only 0.42 eV, so the permittivity is a rough one, from a coarse k-mesh that avoids the points of high symmetry.", "VASP then ran HSE06 on three of the defect's structures and on the perfect cell, with the atoms held. Those are the states that were stable in r²SCAN or might become so, and the hybrid hasn't tested any other charge. The valence-band top is the perfect cell's highest level, moved by r²SCAN's step from its k-point to the true top, and the gap of 0.8 eV is HSE06's by our DFT code.", "As the Fermi level rises through the gap, the defect's charge goes from +1 to 0. (+1/0) isn't settled: at a charge of 0, not every starting structure settled in the search for a distortion that traps its electron. It isn't known whether the defect can turn negative.", "Counting from the valence-band top, the study from r²SCAN's energies, in the same gap, has (+1/0) not settled.", "At a charge of +1, it has 4 P at 2.45 Å, where Ge had 4 P at 2.34 Å.", "At a charge of −1 the extra electrons spread widely from each of the search's usual starting structures that settled in PBEsol, whose conduction band lies too low. So four distorted starting structures were relaxed again at a k-point where that band lies 0.66 eV higher. The lowest structure that kept those electrons localised wasn't the best at that charge back at the usual k-point. A DX centre isn't ruled out.", "These further numbers aren't settled. By HSE06's own states, at +1, 0 and −1, (+1/0) lies 0.12 eV inside the conduction band. The energy of so spread an electron depends on the cell. At its one k-point, the perfect crystal's lowest empty level lies 0.44 eV above the conduction-band bottom, and the electron gains up to 0.10 eV by exchange with itself.", "The remaining notes are on the crystal's structure and ground state.", "The crystal lies 26 meV per atom above another structure of this formula, one built by analogy with a form of Ca₄SiP₄, in space group P-43n.", "In r²SCAN, a gap as narrow as this crystal's is often half the real one, or less."], "on_the_method": {"known_error": "Twenty donors' levels were 0.13 eV from measured ones on average, but the eight deeper than 0.1 eV were 0.3 off and the worst 1.2."}}, "run_times": {"this_property": ["Our DFT code, r²SCAN single point (18 atoms, 24 k-points): 12 s on 4 vCPUs (AMD EPYC).", "Our DFT code, HSE06 single point with band energies (18 atoms, 54 k-points, bands at 2 k-points): 2.9 min on 16 vCPUs (AMD EPYC).", "Our DFT code, r²SCAN single point with band energies (18 atoms, 54 k-points, bands at 4 k-points): 13 s on 4 vCPUs (AMD EPYC).", "Our DFT code, r²SCAN DFPT permittivity and Born charges with their ground state (18 atoms, 36 k-points): 2.4 min on 16 vCPUs (AMD EPYC).", "Our DFT code, r²SCAN DFPT Γ-point phonons with their ground state (18 atoms, 36 k-points): 11 min on 16 vCPUs (AMD EPYC).", "pydefect, finite-size charge corrections, 13 runs: 2 s each on 4 vCPUs, summing to 26 s.", "Its runs, timed or not, include those on the perfect crystal, and the semilocal search for the defect's structures."]}}